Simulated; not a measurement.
{"formula": "Y2CBi", "space_group": "P6_3/mmc", "property": "Bader charges", "method": {"name": "r²SCAN, with Bader's analysis of the density", "program": "our DFT code", "known_error": "In our tests on over 100 crystals, our DFT code's and VASP's mean charges of an element differed by 0.01 e in the median, and by about 0.3 e at most, in perchlorates, where our DFT code's match a calculation with all the electrons."}, "notes": ["A Bader charge is not an oxidation state: in a salt it's usually smaller, and in an alloy it also counts how the atoms share the space.", "Our own script averages the atoms' charges, and gives any maximum of the density on a bond between two like atoms of a non-metal or metalloid to those atoms.", "Electrons between the atoms, as in an electride, count as an atom's unless the density has a maximum there.", "The values leave out spin–orbit coupling."], "values": {"mean_charges_e": {"Y": 1.71, "C": -2.35, "Bi": -1.07}, "mean_basin_volumes_Å3": {"Y": 15.8, "C": 21.2, "Bi": 38.3}}, "structure": {"cell": {"a": 3.691, "c": 15.451}, "sites": [["Y", "4f", "1/3", "2/3", 0.5852], ["C", "2a", 0, 0, 0], ["Bi", "2c", "1/3", "2/3", 0.25]], "relaxed_in": "r²SCAN", "starting_structure": "a calculated one from the Open Quantum Materials Database"}, "ground_state": {"method": "r²SCAN", "program": "our DFT code", "energy_above_hull_meV_per_atom": 58, "magnetic_order": "none"}, "run_times": {"this_property": ["Our DFT code, r²SCAN single point with Bader charges (8 atoms, 676 k-points): 19 s on 4 vCPUs (Intel Xeon)."]}}